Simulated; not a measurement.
{"formula": "La5Ga2Al", "space_group": "I4/mcm", "property": "orbital make-up of the electronic states", "method": {"name": "r²SCAN, with Löwdin's projections of the states", "program": "our DFT code", "known_error": "In our tests on 61 crystals, our DFT code and VASP agreed within 0.05 eV on a centre and 1 point on a share nine times in ten, but another choice of orbitals often changes a share by 10 to 60% of itself, and typically moves a centre by 0.1 eV, or by 0.3 for an early metal's d and 0.7 for a metal's p."}, "notes": ["Our DFT code projects the states on free atoms' orbitals, made orthogonal by Löwdin's method, and our own script averages over energy, so counts and shares are approximate.", "A shell's centre is the mean energy of the middle 80% of its filled states, over all its element's atoms, and its marks are the means around their 10% and 90% points. Its count includes its share of the bonds, so a formally empty shell has one too.", "Energies are from the Fermi level, and states are counted down to −12 eV, or −17 for La 5d, Ga 4s, Ga 4p and Al 3p. A shell may have gaps between its marks, so its centre is a mean and needn't be a level. Weight in a distant band can pull a mark far out, and the centre too.", "Densities of states are of both spins, and are converged to about 5%, except beside narrow peaks and in dips. Those at the Fermi level are averaged over about 0.1 eV, so beside a steep edge they take in its tail.", "The rest of the states lies in shells that aren't named, such as most elements' outer s, or in no orbital, as between the atoms. Most metals' empty p shells aren't projected on, so their neighbours' counts and shares take in part of that weight.", "The d shell of La is wide enough to take in part of the neighbours' states, so its weight in the filled states and at the Fermi level can be too high.", "The f shell of La is empty in the free atom, so its count is mixed in from other states, and its weight in the filled states and at the Fermi level depends much on the projection."], "caution": "The crystal's structure or ground state is in some doubt; see the notes after the results.", "structure": {"cell": {"a": 8.162, "c": 14.659}, "sites": [["La", "4c", 0, 0, 0], ["La", "16l", 0.1766, 0.6766, 0.1494], ["Ga", "8h", 0.3862, 0.8862, 0], ["Al", "4a", 0, 0, 0.25]], "relaxed_in": "r²SCAN", "starting_structure": "a calculated one from the Alexandria database"}, "values": {"filled_shells": {"La 5d": {"electrons_per_atom": 2.1, "centre_eV": -1.32, "lower_mark_eV": -4.4, "upper_mark_eV": -0.3}, "La 4f": {"electrons_per_atom": 0.1, "centre_eV": -0.83, "lower_mark_eV": -2.9, "upper_mark_eV": -0.2}, "Ga 4s": {"electrons_per_atom": 1.1, "centre_eV": -5.89, "lower_mark_eV": -7.0, "upper_mark_eV": -4.1}, "Ga 4p": {"electrons_per_atom": 2.2, "centre_eV": -1.36, "lower_mark_eV": -3.8, "upper_mark_eV": -0.4}, "Al 3p": {"electrons_per_atom": 2.2, "centre_eV": -1.13, "lower_mark_eV": -2.2, "upper_mark_eV": -0.4}}, "states_at_the_fermi_level_per_eV_per_atom": 1.0, "mean_states_per_eV_per_atom_in_ranges_from_the_fermi_level": {"−1.5 to 0 eV": 1.05, "−0.3 to 0 eV": 0.67, "0 to 0.3 eV": 1.39, "0 to 1.5 eV": 1.24}, "shares_at_the_fermi_level_percent": {"La 5d": 72, "Ga 4p": 11, "La 4f": 7, "Al 3p": 4, "Ga 4s": 1, "the rest": 6}, "states_at_the_fermi_level_per_eV_per_atom_of_its_element": {"La 5d": 1.15, "La 4f": 0.1, "Ga 4s": 0.032, "Ga 4p": 0.44, "Al 3p": 0.31}}, "ground_state": {"method": "r²SCAN", "program": "our DFT code", "energy_above_hull_meV_per_atom": 25, "magnetic_order": "ferromagnetic", "kind_of_order_is_decided_in_this_method": false}, "notes_on_the_results": {"notes": ["Within 1.5 eV of the Fermi level the density of states, per eV and atom and averaged over about 0.1 eV, is highest (1.71) at the upper end of that range. Within 1.5 eV of the Fermi level it is lowest (0.58) at −0.20 eV.", "The remaining notes are on the crystal's structure and ground state.", "DFT often gives a metal weak moments that the real one lacks, so this one's may not be real."]}, "run_times": {"this_property": ["Our DFT code, r²SCAN single point with density of states, 4 runs (16 atoms, 9×9×9 k-mesh for the density of states, spin-polarised): from 94 s (5×5×5 k-mesh) to 4.3 min (8×8×8 k-mesh) on 16 vCPUs (AMD EPYC), summing to 12 min."]}}